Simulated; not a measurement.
{"formula": "Ba2InO3Cl", "space_group": "P4/nmm", "property": "dielectric response", "method": {"name": "r²SCAN perturbation theory, at 0 K", "program": "dft", "known_error": "In our tests against measurements, in r²SCAN, electronic permittivities of main-group and closed-shell compounds were typically 4% too high (65 crystals), and static ones under 20 were 4% off (85, mostly measured at room temperature)."}, "notes": ["The indices and the reflectance, at normal incidence, hold well below the gap and above the vibrations, and the polarisability is by Clausius and Mossotti's relation. A single permittivity is a mean over directions, and the single index and the reflectance follow from the mean electronic permittivity. The principal indices are listed lowest first, and the birefringence is their spread.", "Tensors have x along a and y in the plane of a and b, and a Born tensor is that of the atom at its site's listed position, with a row for each direction of the field. An element's sites are numbered in the structure's order.", "The listed frequencies are harmonic, at Γ and transverse, with each degenerate set given once. Stability away from Γ wasn't calculated.", "The remaining notes are on the crystal's structure and ground state.", "The gap in r²SCAN is typically 20 to 30% too narrow, by our tests."], "values": {"static_permittivity": 19.1, "electronic_permittivity": 3.82, "ionic_permittivity": 15.3, "refractive_index": 1.95, "principal_refractive_indices": [1.94, 1.962, 1.962], "birefringence": 0.022, "reflectance_below_the_gap": 0.104, "electronic_polarisability_Å3_per_formula_unit": 15.7, "static_permittivity_tensor": [[22.1, 0, 0], [0, 22.1, 0], [0, 0, 13.1]], "electronic_permittivity_tensor": [[3.85, 0, 0], [0, 3.85, 0], [0, 0, 3.76]], "born_charges_e": [{"site": "Ba1", "mean": 2.56, "tensor": [[2.45, 0, 0], [0, 2.45, 0], [0, 0, 2.78]]}, {"site": "Ba2", "mean": 2.65, "tensor": [[2.59, 0, 0], [0, 2.59, 0], [0, 0, 2.78]]}, {"site": "In", "mean": 3.19, "tensor": [[3.51, 0, 0], [0, 3.51, 0], [0, 0, 2.56]]}, {"site": "O1", "mean": -2.3, "tensor": [[-2.08, 0, 0], [0, -2.08, 0], [0, 0, -2.75]]}, {"site": "O2", "mean": -2.36, "tensor": [[-2.24, 0, 0], [0, -2.95, 0], [0, 0, -1.88]]}, {"site": "Cl", "mean": -1.4, "tensor": [[-1.29, 0, 0], [0, -1.29, 0], [0, 0, -1.61]]}], "infrared_active_frequencies_cm-1": [62, 95, 104, 140, 151, 159, 169, 248, 331, 528, 575], "permittivity_that_each_adds": [3.73, 1.21, 4.13, 1.11, 1.64, 0.06, 0.12, 2.27, 0.54, 0.34, 0.14], "other_optical_frequencies_cm-1": [40, 69, 84, 114, 131, 147, 168, 174, 176, 209, 210, 248, 395, 529, 551], "highest_polar_longitudinal_frequency_cm-1": 615}, "structure": {"origin_choice": 2, "cell": {"a": 4.238, "c": 15.067}, "sites": [["Ba", "2c", 0.25, 0.25, 0.0946], ["Ba", "2c", 0.25, 0.25, 0.3511], ["In", "2c", 0.25, 0.25, 0.7868], ["O", "2c", 0.25, 0.25, 0.9255], ["O", "4f", 0.75, 0.25, 0.237], ["Cl", "2c", 0.25, 0.25, 0.5751]], "relaxed_in": "r²SCAN", "starting_structure": "a calculated one from the Materials Project"}, "ground_state": {"method": "r²SCAN", "program": "dft", "energy_above_hull_meV_per_atom": 0, "magnetic_order": "none"}, "notes_on_the_results": {"notes": ["Of the 15.3 that the ions add to the mean permittivity, 4.13 comes from the vibration at 104 cm⁻¹ (kinetic energy 46% O, 25% In and 21% Ba), 3.73 from that at 62 cm⁻¹ (89% Ba) and 2.27 from that at 248 cm⁻¹ (88% O and 11% In). The polar vibrations' mean frequency, weighted by what each adds and taken over inverse squares, is 96 cm⁻¹.", "The lowest optical vibration's kinetic energy is 59% Ba and 26% In, and the highest one's 95% O.", "The structure's symmetry forbids piezoelectricity."]}, "run_times": {"this_property": ["r²SCAN DFPT Γ-point phonons, permittivity and Born charges with their ground state (14 atoms, 32 k-points, further k-points of its own for the field's response): 21 s on 16 vCPUs (Intel Xeon)."]}}